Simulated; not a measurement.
{"material": "amorphous Si₅₂Al₄₈ oxynitride with 8% N", "family": "silicate glasses and oxynitrides", "design": {"base": "Al", "second": "Si", "second_percent": 52, "third": null, "third_percent": 0, "fourth": null, "fourth_percent": 0, "nitrogen": 8}, "nominal_atomic_percent": {"Al": 17.83, "N": 5.03, "O": 57.83, "Si": 19.31}, "method": "One cell of this glass, which learned potentials quenched from the melt and DFT then relaxed. One cell's values scatter about the glass's. Springs kept the hot anions from pairing. So fast a quench leaves more disorder than a real glass has, and the composition may really crystallise or unmix. VASP then calculated the cells in r²SCAN+rVV10 at one k-point, without spin. A cell counts as relaxed if no force is over 0.15 eV/Å. A learned potential proposes how the ions follow a strain or a field, and directions in which it slides are pinned. That can leave one cell's modulus a fifth too high. The moduli are Voigt's averages, an upper bound. Neighbours are counted within 1.32 times the cation's usual distance to its three nearest anions, and their means are over the cations. The mean bond length averages each kind of bond's median. The formation energy is from the elements' crystals and molecules, whose runs had their own cutoff and k-meshes, with no correction. The electrons' responses are plain r²SCAN's. The spectrum is of independent electrons on a finer mesh, with the empty bands raised by HSE06's shift. Tauc's line is fitted where α is 30,000 to 200,000 per cm, and no gap is given where it ends well below the cells' lowest transitions. The index is at 633 nm, from ε∞ in a finite field, with that spectrum's dispersion.", "check_against_measurements": {"summary": "Against measurements on dense films and bulk glasses of oxides and oxynitrides, this method's mean error, and its root-mean-square error in a change, were: density 1% low and 5% (45 cases); Young's modulus 18% low and 21% (29 cases); index 1% high and 3% (34 cases); dielectric constant κ 3% low and 37% (76 cases); Tauc gap 13% low and 23% (31 cases, and 1 with no value). Over amorphous materials of all sorts, they were 1% high and 2% for 50 bond lengths, and 1% high and 13% for 53 coordination numbers. No formation energy or thermal conductivity was compared.", "properties": {"density": {"bar": "met", "least_change_taken_as_resolved": "12%"}, "Young's modulus": {"bar": "missed, with an error in a change of 21% (23% among films), against a bar of 11% and 64% for predicting no change", "least_change_taken_as_resolved": "26%"}, "refractive index": {"bar": "missed, with an error in a change of 4.1% among films, against a bar of 3.5% and 19% for predicting no change", "least_change_taken_as_resolved": "7%"}, "dielectric constant κ": {"bar": "missed, with an error in a change of 37% (45% among films), against a bar of 15% and 90% for predicting no change", "least_change_taken_as_resolved": "57%"}, "Tauc gap": {"bar": "missed, with an error in a change of 23%, against a bar of 9% and 39% for predicting no change", "least_change_taken_as_resolved": "26%"}, "mean bond length": {"bar": "missed, with an error in a change of 2.7% among films, against a bar of 2% and 22% for predicting no change", "least_change_taken_as_resolved": "4%"}, "mean coordination number": {"bar": "missed, with an error in a change of 13% (15% among films), against a bar of 10% and 69% for predicting no change", "least_change_taken_as_resolved": "17%"}}}, "atoms_in_the_cell": {"Al": 17, "N": 5, "O": 56, "Si": 19}, "density_g_per_cm3": 2.695, "youngs_modulus_gpa": 103.412, "mean_coordination": 4.139, "mean_bond_length_angstrom": 1.718, "formation_energy_ev_per_atom": -2.853, "static_dielectric_constant": 6.361, "refractive_index": 1.605, "tauc_gap_ev": 5.94, "bulk_modulus_gpa": 69.504, "shear_modulus_gpa": 41.298, "electronic_dielectric_constant": 2.54, "hse06_gap_between_levels_at_gamma_ev": 5.024, "failures": [], "structure_from_the_learned_potential": {"cubic_cell_side_angstrom": 10.657, "positions_angstrom": {"Al": [[10.077, 8.792, 10.249], [5.678, 7.881, 8.196], [5.719, 9.736, 2.461], [9.178, 3.97, 4.274], [0.875, 3.323, 0.058], [3.286, 9.557, 8.891], [6.182, 4.387, 3.861], [2.909, 2.694, 8.124], [7.233, 1.265, 4.299], [9.849, 0.741, 6.011], [8.441, 9.595, 3.577], [3.983, 6.926, 10.617], [3.103, 3.526, 2.531], [3.352, 3.875, 5.183], [8.121, 8.838, 6.546], [2.594, 9.371, 1.516], [5.403, 4.068, 7.971]], "N": [[10.279, 7.861, 8.666], [0.932, 6.529, 2.42], [6.402, 5.882, 5.023], [8.277, 7.09, 6.882], [2.673, 10.433, 10.604]], "O": [[2.091, 1.269, 8.632], [5.73, 6.079, 7.798], [9.064, 2.869, 9.369], [5.606, 9.014, 4.027], [1.902, 9.302, 7.859], [7.518, 3.054, 4.209], [0.632, 1.644, 0.208], [8.053, 8.318, 4.784], [5.391, 5.983, 0.104], [1.665, 7.708, 5.815], [4.156, 8.027, 9.215], [9.635, 8.673, 2.795], [8.749, 0.325, 4.697], [3.746, 9.58, 5.616], [5.136, 1.099, 10.438], [6.536, 5.036, 2.335], [10.637, 5.876, 6.757], [2.302, 5.994, 7.709], [4.229, 7.216, 6.22], [3.432, 5.263, 2.36], [9.086, 5.462, 8.848], [10.262, 4.628, 0.292], [7.502, 4.399, 0.059], [4.126, 10.45, 1.989], [10.432, 3.12, 5.151], [4.568, 3.597, 3.874], [3.837, 4.227, 8.826], [9.783, 4.225, 2.687], [6.952, 8.298, 9.248], [7.764, 6.866, 0.748], [1.582, 9.189, 2.925], [2.37, 2.913, 6.431], [9.791, 9.744, 6.844], [7.053, 3.576, 7.859], [0.686, 8.582, 0.743], [6.07, 8.827, 1.055], [3.308, 7.738, 1.398], [8.962, 5.643, 4.626], [0.861, 0.898, 5.599], [4.718, 2.249, 8.035], [6.273, 9.012, 6.681], [2.192, 5.232, 5.192], [1.478, 3.94, 1.601], [8.894, 1.745, 7.013], [4.625, 4.452, 6.336], [7.039, 1.091, 8.68], [0.111, 10.267, 9.307], [7.17, 0.075, 2.87], [8.61, 9.273, 0.284], [1.539, 3.801, 9.15], [3.417, 2.276, 1.33], [2.524, 6.013, 10.33], [4.705, 10.346, 8.29], [3.302, 7.434, 3.849], [5.941, 0.643, 5.322], [2.222, 2.844, 4.017]], "Si": [[1.497, 6.143, 6.308], [6.74, 5.593, 0.879], [0.315, 9.211, 7.943], [0.414, 8.223, 2.332], [7.92, 6.639, 5.266], [1.316, 0.623, 9.87], [5.438, 1.002, 8.828], [0.254, 5.002, 1.925], [3.168, 8.083, 5.303], [3.876, 0.878, 0.751], [2.5, 5.146, 9.03], [9.572, 6.565, 7.799], [2.711, 6.642, 2.576], [7.314, 8.34, 0.158], [8.904, 4.371, 9.972], [1.223, 2.42, 5.253], [8.015, 2.327, 8.199], [5.377, 9.784, 5.426], [5.265, 5.975, 6.222]]}}, "structure_relaxed_by_dft": {"cubic_cell_side_angstrom": 10.645, "positions_angstrom": {"Al": [[10.066, 8.803, 10.237], [5.67, 7.87, 8.181], [5.698, 9.721, 2.463], [9.17, 3.962, 4.272], [0.876, 3.317, 0.061], [3.286, 9.535, 8.875], [6.176, 4.381, 3.861], [2.912, 2.694, 8.109], [7.227, 1.27, 4.288], [9.845, 0.738, 5.99], [8.421, 9.586, 3.571], [3.984, 6.921, 10.616], [3.106, 3.524, 2.524], [3.35, 3.873, 5.172], [8.114, 8.827, 6.536], [2.572, 9.361, 1.511], [5.399, 4.064, 7.958]], "N": [[10.264, 7.857, 8.659], [0.931, 6.524, 2.417], [6.387, 5.881, 5.011], [8.265, 7.08, 6.865], [2.674, 10.421, 10.585]], "O": [[2.091, 1.275, 8.62], [5.726, 6.067, 7.793], [9.061, 2.86, 9.359], [5.575, 9.006, 4.029], [1.902, 9.299, 7.848], [7.51, 3.056, 4.206], [0.631, 1.639, 0.217], [8.035, 8.315, 4.775], [5.386, 5.97, 0.11], [1.649, 7.705, 5.817], [4.152, 8.008, 9.205], [9.607, 8.661, 2.782], [8.742, 0.333, 4.681], [3.733, 9.585, 5.628], [5.142, 1.089, 10.422], [6.552, 5.042, 2.347], [10.623, 5.853, 6.762], [2.302, 5.99, 7.702], [4.227, 7.226, 6.232], [3.436, 5.262, 2.356], [9.07, 5.461, 8.848], [10.254, 4.622, 0.293], [7.494, 4.382, 0.066], [4.114, 10.437, 1.982], [10.418, 3.102, 5.145], [4.566, 3.591, 3.863], [3.837, 4.225, 8.821], [9.775, 4.209, 2.684], [6.939, 8.286, 9.239], [7.767, 6.856, 0.746], [1.577, 9.177, 2.934], [2.368, 2.912, 6.418], [9.775, 9.728, 6.824], [7.049, 3.566, 7.844], [0.691, 8.593, 0.745], [6.062, 8.802, 1.068], [3.307, 7.737, 1.402], [8.954, 5.637, 4.613], [0.874, 0.88, 5.587], [4.716, 2.245, 8.022], [6.27, 9.008, 6.678], [2.191, 5.228, 5.184], [1.484, 3.937, 1.6], [8.905, 1.739, 7.005], [4.614, 4.45, 6.33], [7.042, 1.08, 8.665], [0.109, 10.261, 9.29], [7.142, 0.076, 2.87], [8.597, 9.278, 0.285], [1.537, 3.796, 9.14], [3.421, 2.28, 1.316], [2.52, 6.016, 10.324], [4.701, 10.327, 8.276], [3.293, 7.427, 3.859], [5.947, 0.649, 5.328], [2.22, 2.84, 4.003]], "Si": [[1.488, 6.133, 6.302], [6.738, 5.582, 0.882], [0.313, 9.198, 7.926], [0.404, 8.215, 2.336], [7.909, 6.634, 5.249], [1.317, 0.626, 9.856], [5.44, 0.996, 8.809], [0.254, 4.995, 1.925], [3.158, 8.086, 5.311], [3.875, 0.877, 0.741], [2.498, 5.142, 9.024], [9.553, 6.559, 7.791], [2.711, 6.639, 2.58], [7.307, 8.331, 0.159], [8.895, 4.362, 9.963], [1.228, 2.407, 5.242], [8.017, 2.319, 8.186], [5.367, 9.781, 5.432], [5.258, 5.975, 6.214]]}}, "run_times": ["melt and quench on the learned potential PET-MAD-S 1.6 (with VASP's single points, to correct its pressure), 6 runs (97 to 102 atoms): 4,628 to 7,487 s each on 4 vCPUs (AMD EPYC).", "r²SCAN+rVV10 relaxation in VASP, 6 runs (97 to 102 atoms): 222 to 410 s each on 16 vCPUs (AMD EPYC, Intel Xeon).", "r²SCAN response to a field in VASP, 4 runs (97 to 102 atoms): 711 to 1,221 s each on 16 vCPUs (AMD EPYC, Intel Xeon).", "r²SCAN response to a field in VASP (again, by damped steps, as the Born charges had missed their sum rule), 2 runs (97 to 102 atoms): 886 to 1,601 s each on 16 vCPUs (AMD EPYC).", "r²SCAN+rVV10 force constants in VASP, 4 runs (97 to 102 atoms): 492 to 578 s each on 16 vCPUs (AMD EPYC).", "r²SCAN+rVV10 elastic constants in VASP, 5 runs (97 to 102 atoms): 504 to 928 s each on 16 vCPUs (AMD EPYC, Intel Xeon).", "HSE06 levels in VASP, 4 runs (97 to 102 atoms): 73 to 162 s each on 16 vCPUs (AMD EPYC, Intel Xeon).", "r²SCAN optical spectrum in VASP, 4 runs (97 to 102 atoms): 435 to 549 s each on 16 vCPUs (AMD EPYC).", "r²SCAN+rVV10 elastic constants in VASP, with no result: 918 s on 16 vCPUs (Intel Xeon)."]}